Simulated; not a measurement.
{"formula": "BaAl4", "space_group": "I4/mmm", "property": "phonon spectrum", "method": {"name": "harmonic phonons by finite displacements in r²SCAN", "program": "The DFT code for the forces and phonopy 4.13 for the interpolation, with our own scripts for the force constants and sums", "known_error": "In our tests on crystals that r²SCAN makes metals without moments, the entropy at 298 K was typically 2% from the measured one and at worst 13% too low (13 crystals), the highest optical frequency at Γ, without any longitudinal shift, typically 4% and at worst 14% (14), and the zone's boundary wasn't tested."}, "notes": ["The force constants are from frozen waves at 10 distinct wavevectors, on a superlattice that is at least 12 Å across.", "The electrons are smeared by 0.15 eV, which weakens any anomaly that comes from the Fermi surface.", "The sums over the modes are given whether or not the crystal survives to each temperature, and leave out anharmonicity, thermal expansion and the electrons' part.", "The k-points can move a metal's low modes far: in our tests a denser mesh raised one by half in one metal, and made a large imaginary one real in another.", "An instability that the Fermi surface causes between the calculated wavevectors could be missed, as could a weak one to a uniform strain.", "The Debye temperature is that of a Debye spectrum with the same mean frequency, and can lie far from the usual one, which rests on the sound waves.", "The dispersion's lines are in the reciprocal axes of the conventional cell, and run from Γ up to the wave that doubles the primitive cell. A point with * is interpolated, which is least sure for the lowest branches, and can make a real mode imaginary.", "Wavevectors q are in the reciprocal axes of the conventional cell."], "values": {"has_imaginary_modes": false, "highest_frequency_cm-1": 346, "optical_frequencies_at_gamma_cm-1": [73, 73, 120, 136, 136, 230, 272, 272, 288, 288, 309, 331], "frequencies_at_zone_boundary_cm-1": {"q = (0, 0, 1)": [57, 57, 88, 109, 109, 124, 124, 188, 233, 234, 279, 279, 288, 288, 346], "q = (1/2, 1/2, 0)": [67, 92, 98, 124, 159, 179, 181, 214, 215, 253, 264, 286, 287, 288, 334], "q = (1/2, 0, 1/2)": [76, 93, 102, 115, 124, 126, 192, 197, 203, 262, 277, 279, 284, 293, 338]}, "dispersion_cm-1": {"(ζ, 0, 0)": {"ζ = 0": [0, 0, 0, 73, 73, 120, 136, 136, 230, 272, 272, 288, 288, 309, 331], "ζ = 1/4*": [55, 64, 86, 106, 114, 127, 143, 151, 218, 274, 277, 284, 287, 300, 331], "ζ = 1/2": [73, 93, 101, 116, 126, 139, 174, 201, 202, 268, 273, 280, 284, 292, 336], "ζ = 3/4*": [72, 81, 90, 114, 123, 149, 150, 187, 222, 239, 280, 281, 286, 289, 341], "ζ = 1": [57, 57, 88, 109, 109, 124, 124, 188, 233, 234, 279, 279, 288, 288, 346]}, "(ζ, ζ, 0)": {"ζ = 0": [0, 0, 0, 73, 73, 120, 136, 136, 230, 272, 272, 288, 288, 309, 331], "ζ = 1/8*": [41, 47, 65, 95, 116, 125, 129, 140, 224, 269, 278, 287, 288, 303, 331], "ζ = 1/4": [71, 76, 101, 104, 135, 151, 156, 174, 215, 262, 280, 286, 287, 292, 331], "ζ = 3/8*": [72, 87, 98, 118, 159, 168, 177, 207, 212, 255, 269, 285, 288, 288, 333], "ζ = 1/2": [67, 92, 98, 124, 159, 179, 181, 214, 215, 253, 264, 286, 287, 288, 334]}, "(0, 0, ζ)": {"ζ = 0": [0, 0, 0, 73, 73, 120, 136, 136, 230, 272, 272, 288, 288, 309, 331], "ζ = 1/4*": [18, 18, 38, 78, 78, 128, 135, 135, 230, 272, 272, 288, 288, 297, 335], "ζ = 1/2": [36, 36, 66, 90, 90, 132, 132, 150, 230, 272, 274, 274, 288, 288, 341], "ζ = 3/4*": [51, 51, 83, 102, 102, 128, 128, 175, 232, 247, 277, 277, 288, 288, 345], "ζ = 1": [57, 57, 88, 109, 109, 124, 124, 188, 233, 234, 279, 279, 288, 288, 346]}}, "density_of_states": {"bin_width_cm-1": 20, "percent_of_modes": [0, 0, 1, 8, 11, 5, 9, 6, 6, 5, 7, 2, 4, 9, 20, 0, 6, 1]}, "mean_frequency_cm-1": 195, "mean_frequency_by_element_cm-1": {"Ba": 91, "Al": 221}, "debye_temperature_of_the_mean_frequency_K": 375, "widest_gap_cm-1": 22, "branch_groups": [{"branches": 14, "range_cm-1": [0, 309], "kinetic_energy_percent": {"Al": 79, "Ba": 21}}, {"branches": 1, "range_cm-1": [331, 346], "kinetic_energy_percent": {"Al": 100}}], "zero_point_energy_meV_per_atom": 36.3, "vibrational_free_energy_meV_per_atom": {"50 K": 36, "100 K": 33, "200 K": 16, "298 K": -10, "600 K": -134, "1000 K": -358}, "vibrational_entropy_J_per_K_mol_atoms": {"50 K": 2.7, "100 K": 9.4, "200 K": 21.7, "298 K": 30.4, "600 K": 47.1, "1000 K": 59.7}, "isochoric_heat_capacity_J_per_K_mol_atoms": {"50 K": 5.9, "100 K": 13.8, "200 K": 20.8, "298 K": 22.9, "600 K": 24.4, "1000 K": 24.7}, "isochoric_specific_heat_at_298_K_J_per_g_K": 0.467, "mean_on_site_force_constant_N_per_m": {"Ba": 75, "Al": 87}, "rms_displacement_along_one_axis_at_298_K_Å": {"Ba": 0.092, "Al": 0.102}, "rms_displacement_along_one_axis_at_0_K_Å": {"Ba": 0.038, "Al": 0.058}, "rms_displacement_by_axis_at_298_K_Å": {"Ba": {"c": 0.102, "perpendicular to c": 0.087}, "Al": {"c": 0.092, "perpendicular to c": 0.107}}}, "structure": {"cell": {"a": 4.57, "c": 11.315}, "sites": [["Ba", "2a", 0, 0, 0], ["Al", "4d", 0, 0.5, 0.25], ["Al", "4e", 0, 0, 0.3805]], "relaxed_in": "r²SCAN", "starting_structure": "a calculated one from the Materials Project"}, "ground_state": {"method": "r²SCAN", "program": "dft", "energy_above_hull_meV_per_atom": 0, "magnetic_order": "none"}, "notes_on_the_results": {"notes": ["The zone's boundary is listed only where a wave doubles the cell. The softest mode there has 55% of its kinetic energy on Al and 45% on Ba, and moves the atoms mostly perpendicular to c. Al moves furthest."]}, "run_times": {"this_property": ["r²SCAN single point (5 atoms, 1,024 k-points): 11 s on 4 vCPUs (AMD EPYC).", "r²SCAN single point, 35 runs: from 12 s (5 atoms, 1,024 k-points) to 97 s (20 atoms, 256 k-points) on 16 vCPUs, summing to 21 min.", "phonopy, phonon spectrum and thermal properties from given force constants (5 atoms): 1 s on 4 vCPUs (AMD EPYC).", "phonopy, phonon density of states from given force constants (5 atoms): 2 s on 4 vCPUs (AMD EPYC).", "phonopy, phonon dispersion from given force constants (5 atoms): 1 s on 4 vCPUs (AMD EPYC).", "Together these used 5.7 vCPU-hours."]}}